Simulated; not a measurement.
{"formula": "BaCu2SnS4", "space_group": "P3_121", "property": "elastic stiffness", "method": {"name": "r²SCAN, from the stresses under strains of about 1% with the atoms relaxed, at 0 K", "program": "dft", "known_error": "In our tests of r²SCAN on semiconductors and insulators without moments, the bulk modulus was typically 6% from the measured one (167 crystals), and the shear modulus 4%, mostly too high (57)."}, "notes": ["The constants are the independent ones, in Voigt's notation, with x along a and y in the plane of a and b.", "The first three moduli are a polycrystal's, as Hill's means of Reuss's and Voigt's bounds, and they give the sound speeds and the Debye temperature. The hydrostatic bulk modulus is a single crystal's, in the limit of zero pressure. The minimum conductivity is Cahill's estimate of what vibrations alone would carry in the same solid fully disordered, at high temperature, and isn't the crystal's.", "An elastically stable crystal can still have unstable vibrations.", "The values leave out spin–orbit coupling.", "The remaining notes are on the crystal's structure and ground state.", "r²SCAN puts Cu's and Ag's filled d levels too high, so such a compound's gap is typically 0.6 to 1.1 eV too narrow, and can close."], "structure": {"cell": {"a": 6.389, "c": 15.718}, "sites": [["Ba", "3a", 0.4261, 0, "1/3"], ["Cu", "6c", 0.0635, 0.4321, 0.4214], ["Sn", "3b", 0.2945, 0, "5/6"], ["S", "6c", 0.0601, 0.5582, 0.0469], ["S", "6c", 0.1124, 0.7653, 0.502]], "relaxed_in": "r²SCAN", "starting_structure": "a calculated one from the Materials Project"}, "values": {"bulk_modulus_GPa": 59.0, "shear_modulus_GPa": 27.8, "young_modulus_GPa": 72.2, "poisson_ratio": 0.3, "elastically_stable": true, "elastic_constants_GPa": {"C11": 94.7, "C12": 38.7, "C13": 41.9, "C33": 96.7, "C44": 28.4, "C14": -0.7}, "density_g_per_cm3": 4.58, "hydrostatic_bulk_modulus_GPa": 59.0, "bulk_modulus_bounds_GPa": [59.0, 59.0], "shear_modulus_bounds_GPa": [27.8, 27.9], "universal_anisotropy_index": 0.01, "bulk_over_shear_modulus": 2.12, "young_moduli_along_x_y_z_GPa": [71.0, 71.0, 70.4], "linear_compressibilities_along_x_y_z_per_TPa": [5.84, 5.84, 5.28], "longitudinal_sound_speed_km_per_s": 4.58, "transverse_sound_speed_km_per_s": 2.46, "mean_sound_speed_km_per_s": 2.75, "debye_temperature_K": 287, "minimum_lattice_thermal_conductivity_W_per_m_K": 0.65}, "measured": ["The measured Debye temperature is 275 K, from the low-temperature heat capacity, on a polycrystal (Gunatilleke et al., Applied Physics Letters, 2020).", "Measured on Cu2BaSnS4 (trigonal, P31): density 4.532 g/cm³ (directly measured density).", "Measured on Cu2BaSnS4 (trigonal, P31): density 4.582 g/cm³ (calculated from X-ray cell).", "Measured on Cu2BaSnS4 (trigonal, P31): density 4.616 g/cm³ (X-ray density from lattice parameters)."], "ground_state": {"method": "r²SCAN", "program": "dft", "energy_above_hull_meV_per_atom": 0, "magnetic_order": "none"}, "run_times": {"this_property": ["r²SCAN relaxation in a fixed cell for the elastic constants, 4 runs (24 atoms, 144 k-points): from 64 s (3 steps) to 2.8 min (5 steps) on 16 vCPUs, summing to 6.9 min.", "r²SCAN relaxation in a fixed cell for the elastic constants (24 atoms, 144 k-points, 4 steps): 7 s on one H100 GPU.", "Together these used 1.8 vCPU-hours and 7 s of an H100."]}}